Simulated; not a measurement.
{"material": "amorphous SiO₂/largely crystalline HfO₂ with an oxide layer of 50% Ge and 50% Sr, at 3.6×10¹⁴ cations/cm²", "family": "thinner and thicker dipole layers between amorphous silica and largely crystalline hafnia", "design": {"dopant": "Sr", "codopant": "Ge", "share": 50, "cations": 4}, "added_cations_1e14_per_cm2": {"Ge": 1.81, "Sr": 1.81}, "method": "Learned potentials made this structure. NEP89 quenched the two films, and PET-MAD relaxed them, and then, with every mass set to 25 u, melted the middle of the stack at 5000 K, held it at 3200 K for 4.5 ps, cooled it to 1400 K in 9 ps and then to 100 K, and relaxed it. r²SCAN at 500 eV (PAW, Γ point, dipole correction) then relaxed it for up to 12 steps, towards 0.12 eV/Å. Atoms tagged 0 stayed where the potentials put them, and those tagged 2 moved as one body. The undoped stacks' and crystalline oxides' values were calculated beforehand in the DFT code, with the same PAW files. A threshold shift is the vacuum step of a blank, which is the same stack with a layer of HfO₂, less this stack's. The blank's layer has as many cations as this one. What HSE06 adds to the blank is taken from a blank with eight. No cell was tested for whether bonds still join the silica to the hafnia.", "check_against_measurements": "At this dose the method failed its check. With La, Al and Y, mean shifts from the blank were 0.165 V off, where predicting no shift gives 0.166, though the three came out in the measured order. From the stack with no layer, which wasn't the check's zero, they were 0.05 V off. The measured values were interpolated or scaled from other doses, and the other elements and quantities are unchecked at this one. No measured shift was compared for Ge. Measured with Sr alone, in other stacks: the most negative of five caps of unknown dose (Kirsch et al., Applied Physics Letters, 2008), whose shifts were 0.25 to 0.6 V in size (Sivasubramani et al., VLSI Symposium 2007).", "limits": "There is no silicon channel, gate metal or fixed charge, and the layer was put at the interface by hand. The potentials have no explicit long-range electrostatics. PET-MAD's energies favour large dipoles more than r²SCAN's do, so it probably exaggerates differences between layers. The slab's free faces can set its gap. The melt's height is fixed by an assumed volume for each oxide, which the added thickness mostly repeats.", "note": "This is one small glass. Its step scatters from glass to glass by 0.6 to 1.2 V, depending on the layer, so only the mean of many is a prediction. A state's shares are as the DFT code divides it among the atoms, and another division would give other shares.", "zero_of_the_shifts": "The blank only adds HfO₂ to HfO₂, which should shift nothing, yet its vacuum step lies 0.21 ± 0.05 V from that of the stack with no layer, for an unknown cause. So the zero of these shifts is unsure by about that much, and those from the blank were mostly more negative than the measured ones.", "threshold_shift_of_all_cells_V": {"mean": -0.44, "standard_error": 0.072, "cells": 128, "mean_from_the_stack_with_no_layer": -0.226}, "r2SCAN": {"vacuum_step_hafnia_less_silica_eV": -2.335, "slab_gap_eV": 3.056, "highest_filled_state_shares": {"Si": 0.04, "O": 0.95, "Hf": 0.0, "Sr": 0.01, "Ge": 0.0}, "lowest_empty_state_shares": {"Si": 0.0, "O": 0.4, "Hf": 0.6, "Sr": 0.0, "Ge": 0.0}, "threshold_shift_V": 0.119, "largest_force_left_eV_per_angstrom": 0.399, "dopants": {"Ge": {"effective_coordination_number": 3.85, "oxygen_bond_angstrom": 1.761, "share_of_its_oxygens_on_Si": 0.62, "share_of_its_oxygens_on_Hf": 0.38}, "Sr": {"effective_coordination_number": 4.67, "oxygen_bond_angstrom": 2.459, "share_of_its_oxygens_on_Si": 0.6, "share_of_its_oxygens_on_Hf": 0.4}}, "Si_O_Si_bridges": 39, "oxygens_on_one_Si": 18, "O_O_bonds": 0}, "structure_from_the_learned_potentials": {"cell_angstrom": [10.5, 10.5, 28.0], "elements": "Si O Si Si Si O O Si O O Si O O O O O Si O Si O O O O Si O Si Si O O O O Si O O O Si Si Si O O O Si Si Si Si O Si O O O O O O Si O O Si O O O O O O O O O Si O O Si O O Hf Hf O O O O Hf O Hf O O O O O O O Hf O O O O Hf Hf O O O Hf Hf O O Hf Hf O O O Hf O O O O O O O Hf Hf O Hf O O O O O O O O Hf O Hf O Hf Hf O O Hf O Hf O Hf O Hf Hf O O O O Sr Ge O Sr Ge O O", "tags": "0001010000011000011101010110001101000011101101101010110000110100111010112122212111221112112122221221222122112211222122111122111212112112212211111111111111", "positions_angstrom": [[4.517, 4.554, 6.322], [3.075, 4.313, 7.015], [4.161, 9.939, 6.339], [4.313, 4.284, 13.756], [8.043, 7.101, 6.405], [4.218, 0.438, 10.34], [4.951, 3.144, 5.666], [3.866, 0.668, 8.82], [1.1, 3.578, 8.682], [8.564, 9.489, 8.771], [5.426, 1.963, 6.682], [7.576, 8.982, 11.493], [0.285, 0.56, 13.508], [9.339, 2.092, 8.41], [1.422, 2.11, 6.575], [8.844, 5.83, 5.808], [1.598, 0.598, 7.155], [4.886, 2.87, 14.246], [3.73, 0.421, 11.867], [9.858, 10.115, 10.952], [9.036, 8.365, 6.467], [3.617, 5.096, 10.645], [6.899, 2.22, 7.248], [0.326, 4.052, 17.884], [2.257, 0.732, 8.634], [5.219, 4.775, 10.944], [8.397, 9.987, 10.397], [7.51, 6.721, 7.902], [4.508, 1.939, 8.036], [8.569, 0.456, 6.513], [2.907, 6.959, 12.499], [6.887, 8.611, 12.949], [5.689, 4.797, 7.429], [1.024, 5.42, 11.529], [2.621, 10.382, 6.12], [6.006, 6.187, 8.201], [9.541, 4.578, 6.524], [8.461, 1.982, 7.029], [7.581, 7.278, 13.579], [5.911, 5.778, 9.819], [7.368, 0.838, 10.395], [9.264, 9.726, 7.303], [1.274, 1.708, 13.063], [2.618, 5.457, 11.884], [1.624, 3.633, 7.129], [3.155, 9.5, 12.423], [2.529, 1.274, 15.634], [5.227, 0.574, 5.868], [5.785, 3.223, 10.772], [0.638, 4.596, 6.264], [0.432, 3.022, 12.615], [5.017, 7.252, 7.48], [3.876, 0.474, 15.226], [3.848, 8.155, 13.128], [9.304, 4.631, 8.157], [4.519, 5.859, 5.331], [5.155, 7.275, 5.854], [0.322, 10.137, 7.348], [5.313, 5.004, 12.602], [5.355, 8.124, 12.592], [6.736, 7.377, 5.47], [10.236, 7.222, 14.347], [4.384, 8.617, 5.433], [4.37, 9.854, 7.979], [9.076, 0.114, 16.908], [9.658, 3.77, 10.571], [10.344, 4.358, 11.914], [8.979, 3.137, 6.007], [2.888, 4.268, 12.94], [10.008, 3.449, 9.042], [2.494, 1.434, 12.04], [9.245, 4.924, 12.955], [3.79, 2.96, 21.149], [2.107, 6.706, 18.515], [9.033, 1.549, 20.664], [3.792, 1.587, 22.623], [2.042, 4.077, 20.847], [7.334, 2.008, 13.09], [0.291, 2.963, 21.144], [7.371, 2.737, 18.788], [5.52, 1.4, 18.441], [2.067, 8.13, 17.056], [5.538, 1.549, 20.663], [3.788, 6.847, 22.594], [1.89, 2.2, 14.509], [0.31, 7.993, 18.96], [10.438, 5.423, 18.664], [2.045, 9.334, 20.835], [5.524, 6.638, 18.438], [2.663, 2.34, 16.861], [7.29, 4.408, 22.667], [3.775, 7.862, 19.005], [3.787, 4.405, 22.669], [0.293, 8.217, 21.115], [5.538, 5.555, 22.233], [9.038, 4.074, 20.852], [9.028, 8.1, 17.046], [3.796, 9.643, 22.653], [9.043, 0.293, 22.241], [0.252, 9.301, 17.311], [5.538, 4.075, 20.857], [0.292, 4.408, 22.662], [7.293, 8.214, 21.119], [6.015, 1.223, 14.638], [0.289, 6.847, 22.587], [5.536, 6.802, 20.641], [3.775, 2.564, 19.112], [8.937, 6.769, 18.579], [5.547, 9.332, 20.838], [2.042, 6.807, 20.637], [7.325, 0.23, 18.778], [5.343, 2.863, 17.118], [7.287, 1.589, 22.624], [0.294, 9.645, 22.653], [0.292, 1.588, 22.614], [9.031, 1.465, 18.453], [3.794, 8.215, 21.117], [7.287, 6.848, 22.596], [7.194, 4.008, 16.918], [3.811, 0.088, 18.226], [7.342, 2.307, 15.739], [3.739, 5.469, 18.49], [9.034, 6.804, 20.638], [7.297, 9.644, 22.658], [7.475, 5.482, 18.469], [5.631, 5.3, 16.912], [0.364, 0.245, 18.716], [2.042, 5.555, 22.226], [9.561, 3.271, 17.138], [7.287, 2.961, 21.15], [0.547, 2.813, 18.973], [7.327, 9.379, 17.312], [9.04, 5.555, 22.228], [3.722, 8.317, 14.726], [7.246, 8.03, 18.975], [5.545, 0.293, 22.242], [2.046, 1.551, 20.662], [3.805, 4.198, 16.902], [9.042, 9.332, 20.836], [2.046, 0.293, 22.239], [5.156, 0.889, 12.514], [2.234, 1.274, 18.596], [3.892, 9.204, 16.506], [5.563, 8.143, 17.029], [1.668, 0.109, 16.418], [6.809, 9.824, 14.062], [3.851, 5.032, 15.12], [9.275, 2.568, 14.486], [6.511, 1.801, 11.576], [8.255, 5.144, 15.498], [0.362, 8.852, 12.624], [8.858, 6.232, 14.214], [1.68, 4.696, 17.224], [5.9, 0.167, 16.626]]}, "structure_after_r2SCAN": {"cell_angstrom": [10.5, 10.5, 28.0], "elements": "Si O Si Si Si O O Si O O Si O O O O O Si O Si O O O O Si O Si Si O O O O Si O O O Si Si Si O O O Si Si Si Si O Si O O O O O O Si O O Si O O O O O O O O O Si O O Si O O Hf Hf O O O O Hf O Hf O O O O O O O Hf O O O O Hf Hf O O O Hf Hf O O Hf Hf O O O Hf O O O O O O O Hf Hf O Hf O O O O O O O O Hf O Hf O Hf Hf O O Hf O Hf O Hf O Hf Hf O O O O Sr Ge O Sr Ge O O", "tags": "0001010000011000011101010110001101000011101101101010110000110100111010112122212111221112112122221221222122112211222122111122111212112112212211111111111111", "positions_angstrom": [[4.517, 4.554, 6.322], [3.075, 4.313, 7.015], [4.161, 9.939, 6.339], [4.543, 4.462, 13.597], [8.043, 7.101, 6.405], [4.479, 0.408, 10.246], [4.951, 3.144, 5.666], [3.866, 0.668, 8.82], [1.1, 3.578, 8.682], [8.564, 9.489, 8.771], [5.426, 1.963, 6.682], [7.967, 9.16, 11.549], [0.796, 0.508, 13.176], [9.339, 2.092, 8.41], [1.422, 2.11, 6.575], [8.844, 5.83, 5.808], [1.598, 0.598, 7.155], [5.068, 3.014, 14.046], [4.086, 0.491, 11.781], [10.101, 10.401, 10.694], [9.036, 8.365, 6.467], [3.746, 5.041, 10.518], [6.899, 2.22, 7.248], [0.825, 4.34, 17.423], [2.257, 0.732, 8.634], [5.352, 4.79, 10.822], [8.604, 10.109, 10.317], [7.51, 6.721, 7.902], [4.508, 1.939, 8.036], [8.569, 0.456, 6.513], [3.272, 7.067, 12.261], [7.302, 8.739, 12.987], [5.689, 4.797, 7.429], [1.215, 5.53, 11.419], [2.621, 10.382, 6.12], [6.006, 6.187, 8.201], [9.541, 4.578, 6.524], [8.461, 1.982, 7.029], [7.992, 7.388, 13.588], [6.016, 5.859, 9.798], [7.517, 0.883, 10.211], [9.264, 9.726, 7.303], [1.642, 1.781, 12.78], [2.814, 5.559, 11.754], [1.624, 3.633, 7.129], [3.495, 9.586, 12.323], [3.078, 1.481, 15.268], [5.227, 0.574, 5.868], [5.935, 3.261, 10.625], [0.638, 4.596, 6.264], [0.696, 3.037, 12.389], [5.017, 7.252, 7.48], [4.365, 0.591, 14.882], [4.206, 8.231, 12.99], [9.304, 4.631, 8.157], [4.519, 5.859, 5.331], [5.155, 7.275, 5.854], [0.322, 10.137, 7.348], [5.527, 5.102, 12.428], [5.763, 8.282, 12.589], [6.736, 7.377, 5.47], [10.776, 7.522, 13.985], [4.384, 8.617, 5.433], [4.37, 9.854, 7.979], [9.646, 0.524, 16.331], [9.722, 3.891, 10.577], [10.557, 4.444, 11.868], [8.979, 3.137, 6.007], [3.068, 4.443, 12.887], [10.008, 3.449, 9.042], [2.92, 1.597, 11.826], [9.644, 5.039, 13.078], [4.325, 3.3, 20.652], [2.528, 6.911, 18.051], [9.568, 1.889, 20.166], [4.327, 1.928, 22.126], [2.577, 4.418, 20.35], [7.678, 2.131, 12.829], [0.826, 3.304, 20.647], [7.938, 3.051, 18.376], [6.076, 1.67, 18.035], [2.42, 8.324, 16.613], [6.073, 1.89, 20.166], [4.322, 7.188, 22.097], [2.202, 2.286, 14.226], [0.762, 8.268, 18.487], [10.94, 5.709, 18.219], [2.58, 9.675, 20.338], [6.06, 6.977, 17.98], [3.236, 2.601, 16.427], [7.825, 4.748, 22.17], [4.248, 8.241, 18.387], [4.322, 4.746, 22.172], [0.828, 8.558, 20.618], [6.073, 5.896, 21.736], [9.574, 4.415, 20.355], [9.54, 8.484, 16.521], [4.331, 9.984, 22.156], [9.578, 0.634, 21.744], [0.732, 9.58, 16.875], [6.073, 4.416, 20.36], [0.827, 4.748, 22.165], [7.828, 8.555, 20.622], [6.389, 1.544, 14.408], [0.824, 7.188, 22.09], [6.071, 7.143, 20.144], [4.25, 2.949, 18.626], [9.388, 7.014, 17.964], [6.082, 9.673, 20.341], [2.577, 7.148, 20.14], [7.925, 0.509, 18.258], [5.909, 3.167, 16.792], [7.822, 1.93, 22.127], [0.829, 9.986, 22.156], [0.827, 1.929, 22.117], [9.577, 1.732, 17.996], [4.329, 8.556, 20.62], [7.822, 7.188, 22.098], [7.741, 4.323, 16.638], [4.367, 0.411, 17.896], [7.785, 2.821, 15.291], [4.263, 5.825, 18.153], [9.569, 7.144, 20.141], [7.832, 9.985, 22.161], [7.888, 5.788, 18.26], [6.17, 5.594, 16.523], [0.837, 0.531, 18.301], [2.577, 5.896, 21.729], [10.082, 3.533, 16.68], [7.822, 3.302, 20.653], [1.079, 3.108, 18.5], [7.822, 9.687, 16.678], [9.575, 5.896, 21.731], [4.051, 8.368, 14.572], [7.794, 8.353, 18.432], [6.08, 0.634, 21.745], [2.581, 1.892, 20.164], [4.348, 4.442, 16.685], [9.577, 9.673, 20.339], [2.58, 0.634, 21.742], [5.525, 0.952, 12.391], [2.745, 1.556, 18.145], [4.247, 9.339, 16.289], [6.09, 8.487, 16.555], [2.263, 0.349, 16.161], [7.336, 9.947, 14.144], [4.261, 5.308, 14.917], [9.721, 2.17, 14.292], [6.77, 1.9, 11.375], [9.004, 5.889, 15.792], [0.781, 8.926, 12.083], [9.433, 6.524, 14.167], [2.216, 4.977, 16.851], [6.446, 0.625, 16.276]]}, "run_times": ["melt and quench of 2 cells with the learned potential PET-MAD, 64 runs (154 atoms): 1,842 to 5,367 s each on 4 vCPUs (AMD EPYC, Intel Xeon).", "r²SCAN relaxation, 128 runs (154 atoms): 109 to 813 s each on 16 vCPUs (AMD EPYC, Intel Xeon).", "HSE06 single point, 4 runs (154 atoms): 447 to 645 s each on 16 vCPUs (AMD EPYC)."]}